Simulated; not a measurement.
{"formula": "Cs3U2O6(PO4)", "space_group": "C2/c", "property": "effective masses", "method": {"name": "r²SCAN without spin–orbit coupling or phonons, as the bare bands' conductivity masses, averaged over each edge's carriers at 300 K", "program": "The DFT code and BoltzTraP2 26.3.1"}, "notes": ["A carrier's mass is the harmonic mean over directions.", "The distance to the next band is the least at one k-point, among the states within 0.1 eV of the edge.", "A density-of-states mass gives the effective density of states at 300 K, and can lie under the conductivity mass where a band isn't parabolic.", "Values are capped at 50 mₑ. A heavier mass is only rough, and the interpolation's noise can make it far too light.", "In reality an actinide's 5f bands are much changed by spin–orbit coupling and by correlation, which are left out, so the figures for any edge that is made of them are only a rough guide.", "Coordinates of k are in the reciprocal axes of the conventional cell.", "The remaining notes are on the crystal's structure and ground state.", "Where empty 5f levels set the gap, that in r²SCAN can be far narrower than a hybrid functional's, and we haven't tested it against measurement.", "With spin–orbit coupling a gap in r²SCAN is usually too narrow, so it needn't be nearer the real one than the gap without."], "caution": "Some of these results are doubtful; see the notes after them.", "structure": {"cell": {"a": 13.662, "b": 8.174, "c": 12.469, "beta": 114.49}, "sites": [["Cs", "4a", 0, 0, 0], ["Cs", "8f", 0.2027, 0.2117, 0.3179], ["U", "4b", 0, 0.5, 0], ["U", "4c", 0.25, 0.25, 0], ["P", "4e", 0, 0.737, 0.25], ["O", "8f", 0.0422, 0.3683, 0.676], ["O", "8f", 0.0695, 0.3331, 0.4577], ["O", "8f", 0.0936, 0.1546, 0.8334], ["O", "8f", 0.1477, 0.3606, 0.0708], ["O", "8f", 0.2427, 0.057, 0.0735]], "relaxed_in": "r²SCAN", "starting_structure": "a calculated one from the Materials Project"}, "values": {"electron_mass_mₑ": 46, "electron_masses_by_direction_mₑ": {"along a": 21, "along b": "over 50", "normal to the ab plane": "over 50"}, "electron_density_of_states_mass_mₑ": 24, "effective_density_of_conduction_states_at_300_K_per_cm3": 2.9e+21, "conduction_bottom_at": "zone-boundary point k = (0.5, 0.5, −0.5)", "distance_to_the_next_conduction_band_eV": 0.0, "hole_mass_mₑ": 25, "hole_masses_by_direction_mₑ": {"at 5° from c": 19, "along b": 26, "at 5° from the normal to the bc plane": 36}, "hole_density_of_states_mass_mₑ": 15, "effective_density_of_valence_states_at_300_K_per_cm3": 1.4e+21, "valence_top_at": "Γ", "distance_to_the_next_valence_band_eV": 0.0}, "ground_state": {"method": "r²SCAN", "program": "dft", "energy_above_hull_meV_per_atom": 0, "magnetic_order": "none"}, "notes_on_the_results": {"notes": ["The conduction band comes within 0.02 eV of its bottom at Γ too.", "Electrons, whose edge lies at the zone-boundary point k = (0.5, 0.5, −0.5): 21.0 mₑ along a, 60 along b and 1600 normal to the ab plane, with a harmonic mean of 46.2. Their band comes within 0.02 eV of that edge at Γ, where the gap counts as direct. Their density-of-states mass, with all bands and valleys, is 23.7 mₑ. At the edge's own wavevector, the next band lies 0.06 eV higher. Among the states within 0.1 eV of the edge, that vertical distance falls to zero."], "on_the_method": {"known_error": "We have no test on bands as narrow as its electrons' and holes', whose masses depend strongly on the functional, and whose real carriers often hop as small polarons."}}, "run_times": {"this_property": ["r²SCAN single point with band energies, 5 runs (32 atoms, 18 k-points): from 32 s (bands at 63 k-points) to 3.2 min (bands at 320 k-points) on 16 vCPUs (AMD EPYC), summing to 8.1 min.", "r²SCAN single point with band energies (32 atoms, 18 k-points, bands at 1 k-point): 67 s on 4 vCPUs (AMD EPYC).", "BoltzTraP2, band interpolation and Boltzmann transport (32 atoms, 18 bands, 246 irreducible k-points): 6 s on 4 vCPUs (Intel Xeon).", "Together these used 2.2 vCPU-hours."]}}